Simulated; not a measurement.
{"formula": "NiPt3Ag2", "space_group": "P-3m1", "property": "magnetic ground state among collinear orders", "method": {"name": "r²SCAN", "program": "dft", "known_error": "On metals of V to Ni other than oxides and halides in our tests, it told rightly whether a magnet has a net moment or is an antiferromagnet in 82 of 96, made strong magnets' net moments 14% too large on average, and gave moments to 13 of 22 that have no magnetic order. Its competing phases and elements may have used any of our builds. Put on one zero, their energies agreed within 0.13 meV per atom in nine of ten, but about one magnetic run in fifty ended in another state."}, "notes": ["The moments are spins alone, and a site's is that within a sphere whose radius is about 0.4 of its atom's shortest bond.", "A label such as Pt2 counts that element's sites, in the structure's order.", "The values with spin–orbit coupling rest on a further run, with no atom moved and the spins started along c. All the others leave it out.", "Moments that are too large can reverse the polarisation's sign, as they do in iron.", "In our tests r²SCAN made most magnetic metals' net moments too large, a few by over half. A weak moment can be several times too large, and even a large one may not be real."], "caution": "Some of these results are doubtful; see the notes after them.", "structure": {"cell": {"a": 2.775, "c": 13.675}, "sites": [["Ni", "1a", 0, 0, 0], ["Pt", "1b", 0, 0, 0.5], ["Pt", "2d", "1/3", "2/3", 0.1485], ["Ag", "2d", "1/3", "2/3", 0.6744]], "relaxed_in": "r²SCAN", "starting_structure": "a calculated one from the Open Quantum Materials Database"}, "values": {"magnetic_order": "ferromagnetic", "kind_of_order_is_decided_in_this_method": false, "net_moment_μB_per_formula_unit": 1.53, "magnetisation_T": 0.2, "site_moments_μB": {"Ni": 1.14, "Pt2": 0.22}, "spin_polarisation_at_fermi_level_percent": -33, "with_spin_orbit": {"sizes_of_spin_moments_μB": {"Ni": 1.11, "Pt": {"from": 0.01, "to": 0.18}}, "net_spin_moment_μB_per_formula_unit": 1.38}, "without_it_on_the_same_k_points": {"sizes_of_spin_moments_μB": {"Ni": 1.14, "Pt": {"from": 0.01, "to": 0.19}}, "net_spin_moment_μB_per_formula_unit": 1.44}, "list_of_orders": [{"order": "parallel spins", "energy_meV_per_magnetic_atom": 0}, {"order": "spins opposed in none of the Ni–Ni pairs at 2.77 Å and all at 13.68 Å", "energy_meV_per_magnetic_atom": 3.2}, {"order": "spins opposed in 2/3 of the Ni–Ni pairs at 2.77 Å and none at 13.68 Å", "energy_meV_per_magnetic_atom": 44}, {"order": "spins opposed in 1/3 of the Ni–Ni pairs at 2.77 Å and all at 13.68 Å", "energy_meV_per_magnetic_atom": 47}]}, "ground_state": {"method": "r²SCAN", "program": "dft", "energy_above_hull_meV_per_atom": 15}, "notes_on_the_results": {"notes": ["By their coarse meshes of k-points, the list's energies can be several meV off.", "The polarisation is averaged over about 0.1 eV, and is negative since it favours the minority spin.", "The magnetic order is undecided, since the lowest states are too close to rank with confidence. One of them has opposed spins and no net moment, and the values are for another.", "This is the lowest state found from eight collinear starts. The list's distances and energies, per Ni, are from rougher runs with fewer k-points, on the structure relaxed from parallel spins. With the full k-points, and relaxed only where that promised a gain, the best other state lies 3.3 meV per Ni higher. The list leaves out further states, from +50 up."]}}